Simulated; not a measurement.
{"material": "amorphous SiO₂/largely crystalline HfO₂ with an oxide layer of 75% Ba and 25% Ti", "family": "dipole layers between amorphous silica and largely crystalline hafnia", "design": {"dopant": "Ba", "codopant": "Ti", "share": 25}, "added_cations_1e14_per_cm2": {"Ba": 5.44, "Ti": 1.81}, "method": "Learned potentials made this structure. NEP89 quenched the two films, and PET-MAD relaxed them, and then, with every mass set to 25 u, melted the middle of the stack at 5000 K, held it at 3200 K for 4.5 ps, cooled it to 1400 K in 9 ps and then to 100 K, and relaxed it. r²SCAN at 500 eV (PAW, Γ point, dipole correction) then relaxed it for up to 12 steps, towards 0.12 eV/Å. Atoms tagged 0 stayed where the potentials put them, and those tagged 2 moved as one body. The undoped stacks' and crystalline oxides' values were calculated beforehand in the DFT code, with the same PAW files. A threshold shift is the vacuum step of a blank, which is the same stack with a layer of HfO₂, less this stack's.", "check_against_measurements": "This method missed its check: for six elements, differences between mean shifts were 0.32 V off, where 0.25 was allowed and predicting no change gives 0.44. That supports a large change's direction, and not its size. The other quantities are unchecked. No measured shift was compared for Ba. Measured with Ti alone, in other stacks: about +0.25 V for 1 nm of its oxide (Maeng et al., Applied Physics Letters 96, 082905, 2010).", "limits": "There is no silicon channel, gate metal or fixed charge, and the layer was put at the interface by hand. The potentials have no explicit long-range electrostatics. PET-MAD's energies favour large dipoles more than r²SCAN's do, so it probably exaggerates differences between layers. The slab's free faces can set its gap. The melt's height is fixed by an assumed volume for each oxide, which the added thickness mostly repeats.", "note": "This is one small glass. Its step scatters from glass to glass by 0.6 to 1.2 V, depending on the layer, so only the mean of many is a prediction. A state's shares are as the DFT code divides it among the atoms, and another division would give other shares.", "zero_of_the_shifts": "The blank only adds HfO₂ to HfO₂, which should shift nothing, yet its vacuum step lies 0.26 ± 0.05 V from that of the stack with no layer, for an unknown cause. So the zero of these shifts is unsure by about that much, and those from the blank were mostly more negative than the measured ones.", "threshold_shift_of_all_cells_V": {"mean": -1.033, "standard_error": 0.081, "cells": 127, "mean_from_the_stack_with_no_layer": -0.768}, "r2SCAN": {"vacuum_step_hafnia_less_silica_eV": 0.042, "slab_gap_eV": 3.77, "highest_filled_state_shares": {"O": 0.95, "Si": 0.01, "Hf": 0.03, "Ti": 0.0, "Ba": 0.01}, "lowest_empty_state_shares": {"O": 0.21, "Si": 0.0, "Hf": 0.06, "Ti": 0.72, "Ba": 0.0}, "threshold_shift_V": -1.682, "largest_force_left_eV_per_angstrom": 0.092, "dopants": {"Ba": {"effective_coordination_number": 5.23, "oxygen_bond_angstrom": 2.704, "share_of_its_oxygens_on_Si": 0.6, "share_of_its_oxygens_on_Hf": 0.48}, "Ti": {"effective_coordination_number": 4.48, "oxygen_bond_angstrom": 1.887, "share_of_its_oxygens_on_Si": 0.0, "share_of_its_oxygens_on_Hf": 0.9}}, "Si_O_Si_bridges": 43, "oxygens_on_one_Si": 10, "O_O_bonds": 0}, "HSE06_on_that_structure": {"vacuum_step_hafnia_less_silica_eV": -0.075, "slab_gap_eV": 4.981}, "structure_from_the_learned_potentials": {"cell_angstrom": [10.5, 10.5, 29.0], "elements": "O O Si O Si O Si O O O O Si O Si O O Si O O O O O O Si O O O O Si O O O Si Si Si O O Si O O Si O Si O O Si Si O O Si O Si Si O Si Si O O O O O O O O O O O Si O O Si Si O O Hf Hf O O O Hf Hf O O O O Hf Hf O Hf O Hf Hf O O O O O O O Hf Hf O O O O O O O O O Hf Hf O O O Hf Hf O O Hf O Hf O O O O Hf O Hf Hf O Hf Hf O O O O O Hf O Hf O O O O O O O Ti Ba O O O Ba Ba O Ba O Ba O Ba Ti", "tags": "000011001110110101010000001100001000010110110011101011110100011001001010111221221112122122212111212211112111122112121222212221112221122212121221111111111111111111", "positions_angstrom": [[2.664, 7.051, 7.255], [5.564, 3.476, 7.727], [6.219, 0.589, 6.757], [2.446, 10.055, 8.667], [4.419, 4.156, 11.492], [7.895, 9.981, 9.93], [6.163, 3.412, 6.226], [1.375, 8.033, 5.223], [5.225, 0.38, 12.709], [6.792, 6.593, 9.859], [0.286, 7.601, 12.12], [8.824, 4.387, 7.044], [5.253, 5.521, 11.592], [7.162, 3.149, 14.754], [7.292, 1.156, 7.869], [0.717, 3.222, 12.286], [5.41, 6.345, 5.733], [4.16, 7.038, 9.639], [6.736, 7.254, 5.424], [0.151, 10.05, 9.96], [0.376, 8.959, 7.474], [8.032, 5.595, 7.724], [9.531, 3.603, 8.285], [0.558, 3.048, 8.307], [3.46, 4.846, 8.305], [6.916, 9.828, 6.022], [7.125, 2.118, 13.424], [6.536, 1.696, 10.729], [0.179, 8.973, 5.876], [4.008, 6.889, 5.039], [3.392, 2.081, 8.327], [5.607, 4.732, 5.409], [1.382, 4.055, 11.073], [7.649, 8.38, 6.214], [3.836, 6.4, 8.182], [9.908, 4.815, 5.904], [5.872, 1.86, 5.76], [9.284, 10.462, 10.769], [5.21, 6.528, 7.331], [1.318, 7.795, 9.678], [1.442, 2.198, 13.487], [7.77, 8.082, 7.825], [5.431, 6.909, 10.718], [9.321, 6.986, 9.758], [9.162, 8.438, 5.577], [3.307, 0.58, 7.704], [8.003, 6.834, 8.813], [2.17, 0.884, 12.916], [1.243, 3.087, 9.764], [0.934, 4.253, 5.798], [2.847, 4.495, 11.55], [4.21, 3.451, 8.591], [7.532, 1.028, 9.541], [4.985, 3.059, 12.521], [1.034, 9.205, 8.905], [5.923, 1.725, 12.31], [0.987, 2.714, 5.177], [4.684, 3.432, 10.094], [1.383, 4.032, 7.328], [1.86, 5.415, 5.165], [4.829, 0.07, 7.453], [0.474, 5.349, 10.728], [8.991, 1.576, 10.166], [2.594, 0.757, 6.25], [7.766, 3.491, 6.245], [5.934, 3.209, 15.821], [0.278, 0.039, 5.369], [2.464, 6.873, 5.635], [5.422, 8.145, 11.688], [0.528, 1.597, 7.558], [0.22, 7.009, 10.676], [1.073, 1.298, 6.028], [1.322, 6.943, 16.632], [6.199, 6.789, 16.082], [0.836, 7.145, 18.498], [2.398, 8.69, 23.541], [0.928, 8.693, 22.147], [4.534, 2.238, 17.987], [8.898, 8.701, 21.94], [2.4, 1.688, 23.54], [0.66, 10.463, 18.521], [9.838, 1.676, 18.298], [5.99, 10.293, 15.851], [1.252, 10.442, 23.961], [0.835, 3.189, 16.911], [2.399, 5.186, 23.538], [10.316, 3.44, 22.425], [2.428, 3.951, 19.132], [7.653, 5.192, 23.525], [3.697, 6.939, 23.91], [5.062, 6.941, 22.435], [3.723, 8.557, 19.743], [3.696, 10.439, 23.916], [7.525, 3.493, 19.621], [7.352, 8.747, 17.978], [2.502, 6.696, 19.553], [8.899, 1.691, 21.943], [10.073, 10.456, 20.303], [0.931, 5.189, 22.142], [5.06, 10.44, 22.437], [8.802, 5.203, 19.697], [1.007, 0.289, 16.561], [7.182, 1.522, 18.007], [1.99, 9.055, 18.92], [3.645, 8.694, 21.954], [7.551, 10.4, 20.08], [10.039, 6.985, 20.298], [4.814, 3.418, 20.355], [4.435, 10.464, 20.186], [6.174, 8.692, 22.141], [5.063, 3.44, 22.434], [3.832, 5.21, 19.858], [10.05, 3.385, 20.281], [6.176, 1.689, 22.148], [7.563, 6.87, 19.703], [10.318, 6.941, 22.423], [3.703, 1.791, 19.748], [8.949, 6.944, 23.893], [6.506, 10.438, 23.959], [7.651, 8.692, 23.526], [8.902, 5.193, 21.94], [7.806, 5.827, 15.68], [1.252, 3.441, 23.961], [8.948, 10.443, 23.903], [3.648, 1.687, 21.954], [4.643, 8.268, 18.067], [10.025, 1.722, 16.122], [0.083, 1.763, 14.249], [7.654, 1.69, 23.53], [10.314, 10.443, 22.428], [3.696, 3.436, 23.91], [8.583, 8.703, 19.795], [8.484, 1.616, 19.832], [6.176, 5.192, 22.14], [6.507, 3.444, 23.956], [1.255, 6.938, 23.956], [4.951, 6.933, 20.318], [8.947, 3.442, 23.896], [6.162, 7.021, 18.119], [3.648, 5.187, 21.954], [6.241, 3.358, 17.955], [0.93, 1.692, 22.145], [6.508, 6.942, 23.954], [1.82, 1.51, 19.213], [7.384, 4.629, 14.056], [5.03, 5.143, 18.206], [8.742, 0.08, 16.018], [7.712, 5.211, 17.662], [7.241, 10.381, 17.046], [3.239, 9.644, 11.537], [2.431, 3.078, 14.405], [8.761, 7.255, 14.899], [9.17, 10.181, 12.299], [0.192, 8.753, 14.678], [3.777, 1.115, 15.67], [9.989, 8.722, 18.286], [8.623, 3.884, 11.79], [8.484, 3.013, 15.663], [7.071, 9.126, 13.645], [10.457, 5.179, 18.505], [2.756, 4.898, 16.177], [0.748, 3.325, 18.715]]}, "structure_after_r2SCAN": {"cell_angstrom": [10.5, 10.5, 29.0], "elements": "O O Si O Si O Si O O O O Si O Si O O Si O O O O O O Si O O O O Si O O O Si Si Si O O Si O O Si O Si O O Si Si O O Si O Si Si O Si Si O O O O O O O O O O O Si O O Si Si O O Hf Hf O O O Hf Hf O O O O Hf Hf O Hf O Hf Hf O O O O O O O Hf Hf O O O O O O O O O Hf Hf O O O Hf Hf O O Hf O Hf O O O O Hf O Hf Hf O Hf Hf O O O O O Hf O Hf O O O O O O O Ti Ba O O O Ba Ba O Ba O Ba O Ba Ti", "tags": "000011001110110101010000001100001000010110110011101011110100011001001010111221221112122122212111212211112111122112121222212221112221122212121221111111111111111111", "positions_angstrom": [[2.664, 7.051, 7.255], [5.564, 3.476, 7.727], [6.219, 0.589, 6.757], [2.446, 10.055, 8.667], [4.406, 4.162, 11.452], [7.832, 9.864, 9.841], [6.163, 3.412, 6.226], [1.375, 8.033, 5.223], [4.843, 0.257, 12.582], [6.78, 6.6, 9.84], [0.486, 7.547, 12.018], [8.824, 4.387, 7.044], [5.246, 5.507, 11.588], [6.684, 3.083, 14.466], [7.292, 1.156, 7.869], [0.784, 3.22, 12.127], [5.41, 6.345, 5.733], [4.148, 7.028, 9.636], [6.736, 7.254, 5.424], [0.093, 10.007, 9.934], [0.376, 8.959, 7.474], [8.032, 5.595, 7.724], [9.531, 3.603, 8.285], [0.558, 3.048, 8.307], [3.46, 4.846, 8.305], [6.916, 9.828, 6.022], [6.805, 1.888, 13.295], [6.303, 1.462, 10.623], [0.179, 8.973, 5.876], [4.008, 6.889, 5.039], [3.392, 2.081, 8.327], [5.607, 4.732, 5.409], [1.414, 4.089, 10.953], [7.649, 8.38, 6.214], [3.836, 6.4, 8.182], [9.908, 4.815, 5.904], [5.872, 1.86, 5.76], [9.186, 10.316, 10.732], [5.21, 6.528, 7.331], [1.34, 7.783, 9.59], [1.191, 2.016, 13.255], [7.77, 8.082, 7.825], [5.43, 6.881, 10.71], [9.328, 7.041, 9.731], [9.162, 8.438, 5.577], [3.307, 0.58, 7.704], [7.998, 6.836, 8.817], [1.752, 0.602, 12.762], [1.316, 3.05, 9.707], [0.934, 4.253, 5.798], [2.853, 4.6, 11.431], [4.21, 3.451, 8.591], [7.43, 0.917, 9.534], [4.734, 2.928, 12.423], [1.03, 9.216, 8.891], [5.617, 1.552, 12.17], [0.987, 2.714, 5.177], [4.748, 3.467, 10.061], [1.383, 4.032, 7.328], [1.86, 5.415, 5.165], [4.829, 0.07, 7.453], [0.486, 5.336, 10.553], [8.856, 1.456, 10.23], [2.594, 0.757, 6.25], [7.766, 3.491, 6.245], [5.495, 3.201, 15.531], [0.278, 0.039, 5.369], [2.464, 6.873, 5.635], [5.372, 8.114, 11.668], [0.528, 1.597, 7.558], [0.253, 6.974, 10.578], [1.073, 1.298, 6.028], [1.061, 6.85, 16.134], [5.826, 6.717, 15.572], [0.433, 7.07, 17.94], [1.915, 8.659, 22.98], [0.445, 8.662, 21.586], [4.067, 2.116, 17.507], [8.416, 8.67, 21.379], [1.917, 1.658, 22.979], [0.219, 10.417, 18.002], [9.444, 1.698, 17.782], [5.601, 10.233, 15.7], [0.77, 10.411, 23.4], [0.383, 3.201, 16.368], [1.916, 5.156, 22.977], [9.833, 3.409, 21.864], [1.985, 3.93, 18.581], [7.17, 5.161, 22.964], [3.214, 6.908, 23.35], [4.579, 6.91, 21.874], [3.289, 8.543, 19.193], [3.213, 10.409, 23.355], [7.067, 3.494, 19.281], [7.052, 8.529, 17.387], [2.041, 6.716, 19.087], [8.416, 1.66, 21.382], [9.599, 10.406, 19.745], [0.448, 5.158, 21.581], [4.577, 10.41, 21.877], [8.338, 5.173, 19.179], [0.542, 0.285, 16.038], [6.816, 1.7, 17.53], [1.606, 9.06, 18.298], [3.162, 8.664, 21.394], [7.147, 10.35, 19.1], [9.601, 6.959, 19.737], [4.398, 3.402, 19.742], [3.994, 10.442, 19.653], [5.692, 8.661, 21.581], [4.58, 3.409, 21.874], [3.34, 5.211, 19.324], [9.605, 3.356, 19.732], [5.694, 1.658, 21.587], [7.104, 6.826, 19.243], [9.835, 6.91, 21.863], [3.211, 1.754, 19.234], [8.467, 6.913, 23.332], [6.024, 10.408, 23.399], [7.169, 8.661, 22.966], [8.42, 5.162, 21.379], [7.396, 5.642, 15.265], [0.769, 3.41, 23.401], [8.465, 10.413, 23.342], [3.166, 1.657, 21.393], [4.255, 8.286, 17.536], [9.576, 1.714, 15.661], [-0.367, 1.879, 13.75], [7.171, 1.659, 22.97], [9.831, 10.413, 21.867], [3.214, 3.405, 23.35], [8.198, 8.593, 19.197], [8.069, 1.656, 19.272], [5.694, 5.161, 21.58], [6.024, 3.413, 23.395], [0.772, 6.907, 23.395], [4.5, 6.901, 19.755], [8.464, 3.411, 23.335], [5.731, 6.982, 17.612], [3.166, 5.156, 21.394], [5.697, 3.363, 17.678], [0.448, 1.661, 21.585], [6.026, 6.912, 23.394], [1.354, 1.48, 18.675], [6.83, 4.503, 13.645], [4.498, 5.157, 17.653], [8.279, 0.11, 15.715], [7.213, 5.129, 17.276], [6.855, 10.374, 16.878], [2.989, 9.283, 11.575], [2.208, 2.74, 14.247], [8.49, 6.974, 14.509], [9.05, 9.937, 12.236], [-0.094, 8.606, 14.396], [3.333, 0.743, 15.404], [9.62, 8.643, 17.694], [8.725, 3.455, 12.072], [8.119, 3.148, 15.233], [6.799, 9.036, 13.672], [10.0, 5.152, 17.964], [2.54, 4.756, 15.708], [0.3, 3.308, 18.159]]}, "run_times": ["melt and quench of 2 cells with the learned potential PET-MAD, 64 runs (162 atoms): 2,388 to 5,431 s each on 4 vCPUs (AMD EPYC, Intel Xeon).", "r²SCAN relaxation, 127 runs (162 atoms): 102 to 823 s each on 16 vCPUs (AMD EPYC, Intel Xeon).", "HSE06 single point, 4 runs (162 atoms): 502 to 1,070 s each on 16 vCPUs (AMD EPYC, Intel Xeon)."]}